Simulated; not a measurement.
{"formula": "Bi2Ge3O9", "space_group": "P6_3/m", "property": "relaxed structure and ground state", "method": {"name": "BEEF-vdW", "program": "VASP 6.6.1", "in_general": "The crystal is relaxed with density functional theory in VASP, a plane-wave PAW code, using BEEF-vdW, a nonlocal van der Waals functional that was trained on molecules, solids and surfaces, with spin. DFT starts from a learned potential's guess (PET-MAD or PET-OMat) where that lies near the starting structure, and from the starting structure too where the guess goes far. A few collinear magnetic orders are tried wherever a moment survives, and the relaxation keeps the starting symmetry unless such an order lowers it. All this is at 0 K, for perfectly ordered crystals, without zero-point energy, spin–orbit coupling or a Hubbard U. VASP gives the energies, forces and stresses, and our own optimiser moves the atoms and the cell, with the stress corrected for the finite cutoff.", "caveats": ["Spin–orbit coupling, which is left out, may narrow this gap. In our tests on 266 insulators with bismuth, pooled over methods from PBE and r²SCAN to hybrids and G₀W₀, it took 0.45 eV off the gap in the median, and up to 1.7."]}, "structure": {"cell": {"a": 7.156, "c": 10.203}, "sites": [["Bi", "4f", "1/3", "2/3", 0.0164], ["Ge", "6h", 0.287, 0.0694, 0.25], ["O", "6h", 0.0626, 0.7981, 0.25], ["O", "12i", 0.0747, 0.651, 0.6053]], "relaxed_in": "BEEF-vdW", "starting_structure": "a measured one from the Crystallography Open Database", "before_relaxation": {"space_group": "P6_3/m", "cell": {"a": 7.006, "c": 9.786}, "sites": [["Bi", "4f", "1/3", "2/3", 0.0264], ["Ge", "6h", 0.2917, 0.0778, 0.25], ["O", "6h", 0.07, 0.803, 0.25], ["O", "12i", 0.082, 0.651, 0.605]]}}, "values": {"volume_Å3_per_atom": 16.16, "density_g_per_cm3": 5.72, "formation_energy_eV_per_atom": -1.518, "band_gap_eV": 3.16, "least_direct_gap_eV": 3.16, "magnetic_order": "none"}, "measured": ["Measured at an unlisted temperature: a = 7.006 Å and c = 9.786 Å (Zeitschrift für Kristallographie, 1979; COD 9008278). The relaxed volume is 8.8% larger. In the measured cell, the relaxed fractional coordinates put every atom within 0.10 Å of its measured place."], "notes_on_the_results": {"notes": ["Relaxed Bi₂Ge₃O₉: space group P6_3/m, 28 atoms in the primitive cell, 16.16 Å³ per atom, 5.72 g/cm³", "Neighbours: Bi has 6 O (3 at 2.18 and 3 at 2.81 Å) [BiO₃ trigonal pyramid]. Ge has 4 O (2 at 1.76, 1 at 1.78 and 1 at 1.80 Å) [GeO₄ tetrahedron, angles 102 to 114°]. O1 has 2 Ge at 1.78 and 1.80 Å (128° apart). O2 has 1 Ge at 1.76 Å and 2 Bi at 2.18 and 2.81 Å. The shortest Ge–Ge distance is 3.21 Å and Bi–Ge 3.63 Å.", "The strongest bonds, judged by their lengths, form layers, and the shortest contact between those is Bi–O at 2.81 Å. The longer bonds between the layers would make it count as three-dimensional if all were about 0.1 Å shorter, so calling it layered says little about how firmly the layers hold.", "Formation energy: −1.518 eV per atom, from rhombohedral Bi (space group R-3m), Ge (space group Fd-3m) and O₂ molecules.", "Magnetism: no moments survive from a start with parallel spins.", "Band gap (BEEF-vdW): 3.16 eV, direct, at Γ. Spin–orbit coupling, which is left out, may narrow this gap. In our tests on 266 insulators with bismuth, pooled over methods from PBE and r²SCAN to hybrids and G₀W₀, it took 0.45 eV off the gap in the median, and up to 1.7."]}, "run_times": {"this_calculation": ["VASP, BEEF-vdW single point (28 atoms, 18 k-points, spin-polarised, light settings): 5.2 min on 32 vCPUs (Intel Xeon).", "The learned potential PET-OMat, finite-difference Hessian to precondition DFT's relaxation, 2 runs (28 atoms): 9 to 14 s each on 4 vCPUs (Intel Xeon).", "VASP, BEEF-vdW relaxation, 2 runs (28 atoms, 3 steps): 6.2 min (18 k-points) and 9.4 min (75 k-points) on 32 vCPUs.", "VASP, BEEF-vdW single point with band energies (28 atoms, 48 k-points, bands at 27 k-points): 4.3 min on 32 vCPUs (AMD EPYC).", "Together these used 13 vCPU-hours."]}}